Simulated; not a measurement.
{"formula": "LuB4", "space_group": "P4/mbm", "property": "Seebeck coefficient against doping and temperature", "of": {"carriers": "electrons"}, "method": {"name": "Boltzmann equation at a constant relaxation time, on r²SCAN's bands with spin–orbit coupling", "program": "The DFT code and BoltzTraP2 26.3.1", "known_error": "In our tests on six undoped semimetals at 300 K, it had the wrong sign in four, and missed the measured coefficients by 9 to 177 μV/K. In later tests with the DFT code on ScAs and WSi₂, whose bands overlap by over 1 eV, it had the right signs, and missed their small coefficients by up to 7 μV/K. Our only test on a doped crystal whose bands overlap by over 0.1 eV in r²SCAN was Cu₃SbSe₄, which is really a semiconductor, and there it missed measured coefficients by up to 340 μV/K."}, "notes": ["Each mass is that of one parabolic band with as many electrons and the same conductivity or Seebeck coefficient. Those are of the electrons alone, and count the undoped crystal's own among them.", "The values without an axis are for grains of all orientations side by side.", "While one sign of carrier conducts, the coefficient depends on how the relaxation time changes with energy, and not on its length. The second set of values has scattering in proportion to the density of states, which in doped crystals missed measurements by more, nearly always falling short, and sometimes had the wrong sign. Among undoped semimetals it had the measured sign in CoSi, NbP, NbAs, TaAs and ScAs, but on r²SCAN's bands not in Fe₂VAl.", "Doping only moves the Fermi level in the static crystal's bands, which is crude at 10²¹ per cm³. Phonon drag and polarons are left out, and whether the crystal can be so doped or so heated isn't calculated."], "caution": "Some of these results are doubtful; see the notes after them.", "structure": {"cell": {"a": 7.015, "c": 3.962}, "sites": [["Lu", "4g", 0.1804, 0.6804, 0], ["B", "4e", 0, 0, 0.2023], ["B", "4h", 0.4131, 0.9131, 0.5], ["B", "8j", 0.0386, 0.1769, 0.5]], "relaxed_in": "r²SCAN", "starting_structure": "a calculated one from the Materials Project"}, "values": {"seebeck_coefficient_microvolt_per_K": null}, "ground_state": {"method": "r²SCAN", "program": "dft", "energy_above_hull_meV_per_atom": 0, "magnetic_order": "none"}, "notes_on_the_results": {"notes": ["The interpolation misses further points by about 13 meV, which is more than our check allows. So the figures are only a guide, and aren't counted as this crystal's values.", "The undoped crystal's own electrons and holes change the coefficient by 10 μV/K or more up to 10²¹ per cm³ at 300 K, up to 10²¹ at 600 K and up to 10²¹ at 900 K, and the second set's often at heavier doping and lower temperature too. Those values hang on the overlap, and on giving electrons and holes the same relaxation time. r²SCAN can close a real gap.", "The bands have an overlap of 0.99 eV, against an overlap of 0.98 eV without spin–orbit coupling. A narrow gap or an overlap can change much with the method, and these results with it.", "Within 0.3 eV of their bottom, the conduction bands have minima at Γ (one valley), at Z (one valley, 0.17 eV higher), at a point near k = (0.42, 0.42, 0.1) (8 valleys, 0.18 eV higher) and at a point near k = (0.5, 0.5, 0.08) (2 valleys, shared by 2 bands, 0.20 eV higher). Here k is in the reciprocal axes of the conventional cell. Valleys with a barrier of under 15 meV between them count as one.", "BoltzTraP2 interpolated the bands from 653 k-points that symmetry leaves distinct, and misses further points in and around the overlap by about 13 meV.", "If the real crystal has a gap, even HSE06 may leave it too narrow or closed, since the structure was relaxed without one, which can move the bonds that set it.", "The undoped values hang on the overlap, and the coefficient above all on the assumption that electrons and holes have the same relaxation time.", "The highest power factor is sought among the dopings of 10¹⁷ to 10²¹ per cm³ that give the coefficient the carriers' own sign, and leave the Fermi level within 0.5 eV of the overlap. At 300, 600 and 900 K it is still rising at one of those limits. At 300, 600 and 900 K its coefficient is under 100 μV/K in size, so the carriers' own conduction of heat would leave a poor thermoelectric."]}, "run_times": {"this_property": ["r²SCAN+SOC single point with band energies, 6 runs (20 atoms, 252 k-points): from 28 s (bands at 33 k-points) to 69 s (bands at 130 k-points) on 16 vCPUs (Intel Xeon), summing to 5.9 min.", "BoltzTraP2, band interpolation and Boltzmann transport (20 atoms, 8 bands, 653 irreducible k-points): 13 s on 4 vCPUs (AMD EPYC).", "BoltzTraP2, band interpolation and search for valleys (20 atoms, 8 bands, 653 irreducible k-points): 12 s on 4 vCPUs (AMD EPYC).", "Together these used 96 vCPU-minutes."]}}